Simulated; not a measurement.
{"formula": "OsPS", "space_group": "P2_1/c", "property": "Seebeck coefficient against doping and temperature", "of": {"carriers": "electrons"}, "method": {"name": "Boltzmann equation at a constant relaxation time, on HSE06's bands with spin–orbit coupling, as our own script fitted them to its levels and r²SCAN's", "program": "The DFT code and BoltzTraP2 26.3.1", "known_error": "In our tests on 16 doped crystals with gaps under 1 eV in r²SCAN, it missed 66 measured coefficients by 20 μV/K in the median, and nine in ten by under 70."}, "notes": ["BoltzTraP2 interpolated the bands from 451 k-points that symmetry leaves distinct, and misses further points near the edges by about 1 meV.", "Each mass is that of one parabolic band with as many electrons and the same conductivity or Seebeck coefficient.", "The values without an axis are for grains of all orientations side by side. In so low a symmetry the axes are the conductivity's principal ones, which are found anew at each doping and temperature.", "While one sign of carrier conducts, the coefficient depends on how the relaxation time changes with energy, and not on its length. The second set of values has scattering in proportion to the density of states, which in doped crystals missed measurements by more, nearly always falling short, and sometimes had the wrong sign.", "Doping only moves the Fermi level in the static crystal's bands, which is crude at 10²¹ per cm³. Phonon drag and polarons are left out, and whether the crystal can be so doped or so heated isn't calculated."], "caution": "Some of these results are doubtful; see the notes after them.", "values": {"net_doping_per_cm3": [1e+18, 1e+19, 1e+20, 1e+21], "seebeck_coefficient_microvolt_per_K": {"300 K": [-540, -344, -170, -71], "600 K": [-666, -468, -279, -127], "900 K": [-736, -539, -344, -170]}, "seebeck_coefficient_with_scattering_by_density_of_states_microvolt_per_K": {"300 K": [-469, -274, -100, -28], "600 K": [-572, -375, -187, -56], "900 K": [-641, -444, -250, -91]}, "seebeck_coefficient_by_axis_microvolt_per_K": {"best conducting": {"300 K": [-538, -342, -166, -70], "600 K": [-662, -465, -276, -130], "900 K": [-739, -542, -348, -178]}, "second": {"300 K": [-528, -332, -157, -80], "600 K": [-646, -448, -307, -134], "900 K": [-751, -554, -357, -166]}, "third": {"300 K": [-569, -374, -201, -64], "600 K": [-698, -500, -259, -108], "900 K": [-707, -512, -317, -141]}}, "conductivity_over_relaxation_time_1e18_per_ohm_m_s": {"300 K": [0.024, 0.23, 2.2, 18], "600 K": [0.02, 0.2, 1.9, 17], "900 K": [0.017, 0.17, 1.7, 15]}, "conductivity_over_relaxation_time_by_axis_1e18_per_ohm_m_s": {"best conducting": {"300 K": [0.045, 0.44, 4.1, 31], "600 K": [0.037, 0.37, 3.5, 30], "900 K": [0.032, 0.31, 3.1, 28]}, "second": {"300 K": [0.016, 0.16, 1.4, 13], "600 K": [0.012, 0.12, 1.2, 12], "900 K": [0.011, 0.11, 1.1, 10]}, "third": {"300 K": [0.01, 0.1, 1.1, 9.5], "600 K": [0.011, 0.11, 1.1, 8.5], "900 K": [0.0092, 0.091, 0.89, 7.1]}}, "undoped_seebeck_coefficient_microvolt_per_K": {"900 K": 30}, "undoped_seebeck_coefficient_with_scattering_by_density_of_states_microvolt_per_K": {"900 K": -354}, "undoped_seebeck_coefficient_by_axis_microvolt_per_K": {"best conducting": {"900 K": -216}, "second": {"900 K": 550}, "third": {"900 K": -256}}, "undoped_conductivity_over_relaxation_time_1e18_per_ohm_m_s": {"900 K": 0.00081}, "undoped_conductivity_over_relaxation_time_by_axis_1e18_per_ohm_m_s": {"best conducting": {"900 K": 0.0012}, "second": {"900 K": 0.00081}, "third": {"900 K": 0.00043}}, "undoped_carriers_of_each_sign_per_cm3": {"900 K": 2.4e+16}, "fermi_level_above_the_conduction_band_bottom_eV": {"300 K": [-0.1, -0.04, 0.04, 0.18], "600 K": [-0.26, -0.14, -0.01, 0.16], "900 K": [-0.46, -0.28, -0.09, 0.12]}, "conductivity_mass_in_electron_masses": {"300 K": [1.2, 1.2, 1.3, 1.6], "600 K": [1.4, 1.4, 1.5, 1.7], "900 K": [1.6, 1.6, 1.7, 1.9]}, "seebeck_mass_in_electron_masses": {"300 K": [1.4, 1.4, 1.6, 2.4], "600 K": [1.9, 1.9, 2.0, 2.4], "900 K": [2.2, 2.2, 2.2, 2.4]}, "highest_power_factor_over_relaxation_time_1e10_W_per_m_K2_s": {"300 K": 9.1, "600 K": 27, "900 K": 44}, "doping_at_that_power_factor_per_cm3": {"300 K": 8e+20, "600 K": 1e+21, "900 K": 1e+21}, "seebeck_coefficient_at_that_power_factor_microvolt_per_K": {"300 K": -79, "600 K": -127, "900 K": -170}, "with_a_coefficient_of_at_least_100_microvolt_per_K": {"highest_power_factor_over_relaxation_time_1e10_W_per_m_K2_s": {"300 K": 8.5}, "doping_at_that_power_factor_per_cm3": {"300 K": 4e+20}, "seebeck_coefficient_at_that_power_factor_microvolt_per_K": {"300 K": -101}}, "gap_of_these_bands_eV": 1.56}, "structure": {"cell": {"a": 5.775, "b": 5.779, "c": 5.84, "beta": 110.77}, "sites": [["Os", "4e", 0.2267, 0.0027, 0.2078], ["P", "4e", 0.3496, 0.1229, 0.626], ["S", "4e", 0.1632, 0.6225, 0.309]], "relaxed_in": "r²SCAN", "starting_structure": "a calculated one from the Materials Project"}, "ground_state": {"method": "r²SCAN", "program": "dft", "energy_above_hull_meV_per_atom": 74, "magnetic_order": "none"}, "notes_on_the_results": {"notes": ["The bands are r²SCAN's, corrected by a fit to HSE06's own levels at 40 k-points. Near the edges the fit misses a point that is left out of it by about 5 meV, on average.", "The bands have a gap of 1.56 eV, against a gap of 0.97 eV in r²SCAN with spin–orbit coupling.", "Within 0.3 eV of their bottom, the conduction bands have minima at Γ (one valley) and at Γ (one valley, 0.10 eV higher).", "The undoped values hang on the gap, and the coefficient above all on the assumption that electrons and holes have the same relaxation time. At 900 K the two sets disagree even in its sign, so the bands alone don't settle it. At 900 K they hold only for a perfect crystal, since a real one's defects can outnumber so few carriers. At 300 and 600 K the gap is too wide for the sums to give them.", "The highest power factor is sought among the dopings of 10¹⁷ to 10²¹ per cm³ that give the coefficient the carriers' own sign, and leave the Fermi level within 0.5 eV of the gap. At 600 and 900 K it is still rising at one of those limits. At 300 K its coefficient is under 100 μV/K in size, so the carriers' own conduction of heat would leave a poor thermoelectric.", "The remaining notes are on the crystal's structure and ground state.", "The crystal lies 74 meV per atom above another structure of this formula, one from our own calculations in space group P2_1/c too but with its atoms arranged differently.", "At its size, the gap in r²SCAN is typically 20 to 40% too narrow, by our tests, and can be under half the real one."]}, "run_times": {"this_property": ["r²SCAN+SOC single point with band energies, 8 runs (12 atoms, 48 k-points): from 7 s (bands at 13 k-points) to 23 s (bands at 99 k-points) on 16 vCPUs (AMD EPYC), summing to 2.1 min.", "Gaussian-process model of a hybrid's correction to the bands, 3 runs: 1 s each on 4 vCPUs (AMD EPYC), summing to 3 s.", "HSE06+SOC single point with band energies, 2 runs (12 atoms, 3×3×3 k-mesh, light settings): 79 s (bands at 18 k-points) and 79 s (bands at 12 k-points) on 16 vCPUs (AMD EPYC).", "BoltzTraP2, band interpolation and Boltzmann transport (12 atoms, 6 bands, 451 irreducible k-points): 6 s on 4 vCPUs (AMD EPYC).", "BoltzTraP2, band interpolation and search for valleys (12 atoms, 6 bands, 451 irreducible k-points): 5 s on 4 vCPUs (AMD EPYC).", "Together these used 77 vCPU-minutes."]}}